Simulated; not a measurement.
{"material": "AlN with Be on 25% of the cation sites and Ge on 25% of the cation sites, stress-free", "series": ["AlN with 12 Be on cation sites and 12 X on cation sites, in a cell of 48 formula units, stress-free: the element X changes", "AlN with n Be on cation sites and n Ge on cation sites, in a cell of 48 formula units, stress-free: the number n changes", "AlN with 12 X on cation sites and 12 Ge on cation sites, in a cell of 48 formula units, stress-free: the element X changes"], "method": "Plane-wave PAW DFT in our DFT code, with static nuclei, in a neutral periodic cell of 48 formula units, Al24Be12Ge12N48. Structures were searched with the learned potential PET-MAD, which also proposed the steps, and relaxed on r²SCAN+rVV10's forces at the k-point (¼, ¼, ¼). Values in r²SCAN, PBEsol and LDA are each relaxed again in that functional, on its own lattice, and HSE06's are single points on the r²SCAN+rVV10 structures. Energies, gaps and charges are taken on four k-points that include Γ, after a search for lower electronic states, which also tries spin in the main method, and in the others if the gap is narrow. A gap is between the last filled and the first empty level there, a defect's included. The smooth cutoff is centred at 570 eV, or 510 eV in HSE06. The cell's size and c/a are free, and it keeps its hexagonal shape. The cations are in one fixed quasi-random arrangement. Coordinations are Hoppe's effective ones, with their weighted bond lengths. The dopants' and vacancies' sites aren't searched again in the reversed state, so it can differ in energy. Uniform reversal is a climbing elastic band on which the columns of atoms along c are held in step. The atoms are otherwise free. A barrier is its top over the starting state. That top wasn't tested for a second unstable direction, so a lower way may lie beside it. The polarisation is half the charge that a reversal moves along c, by Berry phases. Those phases, and the images' and the reversed state's energies, are at (¼, ¼, ¼). The steepest slope is the field along c at which the band's own path would run downhill throughout. Nothing is relaxed in a field, so it only estimates the intrinsic coercive field. Real films switch by nuclei and moving walls, at lower fields. The free path holds no atoms, and its barrier depends on the cell's size. It was searched with PET-MAD, on which its way between the saddles rests. The other methods have only the saddle that is highest in the main one.", "known_errors": ["The checks against measurements give mean differences, for r²SCAN+rVV10 unless another method is named. Our marks were set beforehand. A value's is in brackets, and changes between compositions or stresses have to be within 50% of their size, with 80% going the right way.", "The polarisation, against the remanent one of AlScN, AlBN, AlYN, AlGdN, GaScN and ZnMgO films: 7% off on 15 values (mark 10%); the changes are 37% off; 6 of 6 go the right way. This met our marks.", "The steepest slope of a uniform reversal's energy against its polarisation, in stress-free cells, against alloy films' coercive fields: 4.0 times as large on 9 values (mark 50%). This missed our marks. In clamped AlScN it's 6 times. Films switch by nuclei and moving walls.", "That slope's relative changes, against those of coercive fields: the changes are 39% off; 12 of 14 go the right way. This met our marks.", "Barriers have no measured values. Other dopants weren't checked, nor the effects of vacancies.", "VASP's r²SCAN+rVV10 differs by 1% on 6 barriers (of 228 meV per formula unit on average).", "In undoped crystals, on 24 barriers (of 409 meV per formula unit on average), the differences from the RPA are 3% for r²SCAN+rVV10, 4% for r²SCAN, 8% for PBEsol, 4% for LDA and 2% for HSE06.", "The free path is searched twice, the second time harder, and the lower sound one is kept. ", "Our DFT code warns that the Berry phases' mesh is coarse, but 2×2×4 k-points changed 7 polarisations by 0.2% at most.", "Another quasi-random arrangement of the dopants changed 12 uniform barriers by 4% on average, and 19 meV per formula unit at most."], "starting_state": {"r²SCAN+rVV10": {"a_A": 3.043, "c_A": 4.917, "c_over_a": 1.616, "mean_u": 0.3783, "least_and_most_buckling_of_a_column_A": [0.56, 0.73], "volume_per_cation_site_A3": 19.72, "by_element": {"Al": {"coordination": 3.9, "bond_A": 1.876, "bader_charge_e": 2.5}, "Be": {"coordination": 3.8, "bond_A": 1.794, "bader_charge_e": 1.73}, "Ge": {"coordination": 3.9, "bond_A": 1.861, "bader_charge_e": 2.07}, "N": {"coordination": 3.9, "bond_A": 1.854, "bader_charge_e": -2.2}}}, "gap_eV": {"r²SCAN+rVV10": 3.21, "HSE06": 4.09}}, "uniform_reversal": {"by the layered hexagonal structure": {"motion": "Each buckled layer flattens, and buckles the other way.", "barrier_meV_per_formula_unit": {"r²SCAN+rVV10": 376.2, "r²SCAN": 381.3, "PBEsol": 341.7, "LDA": 349.0, "HSE06": 373.5}, "polarisation_uC_per_cm2": {"r²SCAN+rVV10": 143.9, "r²SCAN": 143.4, "PBEsol": 143.1, "LDA": 145.6}, "steepest_slope_as_a_field_there_and_back_MV_per_cm": {"r²SCAN+rVV10": [37.4, 36.8], "r²SCAN": [37.1, 37.2], "PBEsol": [34.5, 33.8], "LDA": [35.6, 34.7]}, "reversed_state's_energy_meV_per_formula_unit": {"r²SCAN+rVV10": 6.5, "r²SCAN": 6.2, "PBEsol": 7.1, "LDA": 7.7}, "r²SCAN+rVV10": {"anions'_mean_travel_against_the_cations_A": 1.196, "effective_charge_of_an_anion_over_that_travel_e": -2.96, "images": {"charge_switched_uC_per_cm2": [0.0, 6.9, 18.9, 38.6, 67.9, 104.3, 144.0, 184.0, 220.5, 249.5, 268.9, 280.7, 287.8], "energy_meV_per_formula_unit": [0.0, 20.6, 75.8, 158.5, 259.2, 343.9, 376.7, 343.3, 258.3, 160.3, 80.5, 26.7, 6.5], "largest_force_left_eV_per_A": 0.08}}, "top": {"r²SCAN+rVV10": {"a_A": 3.172, "c_A": 4.398, "c_over_a": 1.387, "mean_u": 0.5, "least_and_most_buckling_of_a_column_A": [-0.01, 0.02], "volume_per_cation_site_A3": 19.16, "by_element": {"Al": {"coordination": 4.1, "bond_A": 1.904, "bader_charge_e": 2.52}, "Be": {"coordination": 3.1, "bond_A": 1.744, "bader_charge_e": 1.74}, "Ge": {"coordination": 3.9, "bond_A": 1.878, "bader_charge_e": 2.12}, "N": {"coordination": 3.7, "bond_A": 1.858, "bader_charge_e": -2.23}}}, "gap_eV": {"r²SCAN+rVV10": 1.48, "HSE06": 2.32}}}}, "lowest_free_path_found": {"search": "PET-MAD relaxed 10 paths, towards 1 reversed state. The one that was kept, by its r²SCAN+rVV10 top, began as the route by the layered hexagonal structure, taken by single columns. It has 21 high summits in PET-MAD, of which r²SCAN+rVV10 refined 1.", "barrier_meV_per_formula_unit": {"r²SCAN+rVV10": 91.6, "r²SCAN": 87.4, "PBEsol": 90.4, "LDA": 94.8, "HSE06": 88.1}, "r²SCAN+rVV10": {"barrier_eV_per_cell": 4.4, "barrier_over_the_lowest_uniform_one": 0.24, "columns_at_the_top": {"under a fifth of the way": 9, "on their way": 2, "over four fifths of the way": 13}}, "top": {"r²SCAN+rVV10": {"a_A": 3.052, "c_A": 4.991, "c_over_a": 1.635, "mean_u": 0.5191, "least_and_most_buckling_of_a_column_A": [-0.68, 0.76], "volume_per_cation_site_A3": 20.13, "by_element": {"Al": {"coordination": 3.9, "bond_A": 1.872, "bader_charge_e": 2.5}, "Be": {"coordination": 3.7, "bond_A": 1.782, "bader_charge_e": 1.73}, "Ge": {"coordination": 3.8, "bond_A": 1.856, "bader_charge_e": 2.07}, "N": {"coordination": 3.9, "bond_A": 1.85, "bader_charge_e": -2.2}}}, "gap_eV": {"r²SCAN+rVV10": 2.69, "HSE06": 3.57}}}, "changes": {"from": "AlN, stress-free", "the barrier to uniform reversal by the layered hexagonal structure, in meV per formula unit": {"r²SCAN+rVV10": 150.0, "r²SCAN": 146.5, "PBEsol": 147.2, "LDA": 154.9, "HSE06": 149.9, "methods_agree_on_the_sign": "yes"}, "the barrier on the lowest free path found, in meV per formula unit": {"r²SCAN+rVV10": -3.4, "r²SCAN": -4.0, "PBEsol": -2.1, "LDA": -1.2, "HSE06": -3.9, "methods_agree_on_the_sign": "too close to tell"}, "the polarisation that reverses by the layered hexagonal structure, in μC/cm²": {"r²SCAN+rVV10": 8.9, "r²SCAN": 8.7, "PBEsol": 9.3, "LDA": 9.6, "methods_agree_on_the_sign": "yes"}}, "r²SCAN+rVV10_structure_at_the_top_by_the_layered_hexagonal_structure": {"cell_A": [[9.515, 0.0, 0.0], [0.0, 10.987, 0.0], [0.0, 0.0, 8.797]], "fractional_positions": {"Al": "0.0089 0.0002 0.9841; 0.1703 0.2507 0.9789; 0.0095 0.0016 0.4538; 0.1700 0.2457 0.4631; 0.0098 0.1666 0.7234; 0.1793 0.4126 0.7226; 0.0047 0.6706 0.2196; 0.0057 0.4992 0.4751; 0.9977 0.6632 0.7194; 0.3236 0.1523 0.2254; 0.4887 0.4132 0.2144; 0.4898 0.2450 0.4847; 0.4860 0.9241 0.2106; 0.4920 0.9271 0.7274; 0.8357 0.2426 0.9597; 0.6669 0.9983 0.4703; 0.8369 0.2447 0.4799; 0.6622 0.1659 0.7191; 0.8301 0.4133 0.7174; 0.6580 0.4961 0.9515; 0.8373 0.9215 0.2080; 0.6591 0.4962 0.4870; 0.8345 0.7558 0.4707; 0.6663 0.6660 0.7263", "Be": "0.0124 0.1662 0.2159; 0.1663 0.4098 0.2199; 0.1745 0.9201 0.2150; 0.1722 0.9525 0.7244; 0.3289 0.0081 0.9298; 0.3280 0.0067 0.5101; 0.3271 0.1689 0.7147; 0.4942 0.4143 0.7223; 0.3342 0.4965 0.9590; 0.3386 0.6477 0.7289; 0.6651 0.9939 0.9678; 0.8323 0.7579 0.9682", "Ge": "0.0079 0.5013 0.9646; 0.1725 0.7582 0.9349; 0.1721 0.7614 0.5041; 0.4883 0.2456 0.9522; 0.4987 0.7564 0.9518; 0.3228 0.6649 0.2114; 0.3343 0.4970 0.4798; 0.4962 0.7569 0.4879; 0.6632 0.1652 0.2189; 0.8371 0.4135 0.2227; 0.6692 0.6663 0.2109; 0.8383 0.9208 0.7323", "N": "0.0112 0.0026 0.2135; 0.1583 0.2576 0.2177; 0.0023 0.1667 0.4824; 0.1676 0.4157 0.4900; 0.0001 0.9996 0.7248; 0.1790 0.2470 0.7240; 0.0029 0.1674 0.9576; 0.1772 0.4259 0.9525; 0.0054 0.4976 0.2168; 0.1658 0.7603 0.2172; 0.0076 0.6687 0.4721; 0.1740 0.9213 0.5053; 0.9954 0.4966 0.7230; 0.1809 0.7169 0.7225; 0.9944 0.6735 0.9668; 0.1755 0.9189 0.9343; 0.3189 0.9879 0.2168; 0.5002 0.2457 0.2153; 0.3320 0.1573 0.4537; 0.4987 0.4129 0.4494; 0.3339 0.0182 0.7225; 0.4938 0.2564 0.7225; 0.3322 0.1587 0.9873; 0.4880 0.4176 0.9851; 0.3177 0.4987 0.2389; 0.5015 0.7482 0.2161; 0.3334 0.6712 0.4529; 0.4925 0.9180 0.4780; 0.3512 0.5007 0.7022; 0.4903 0.7455 0.7245; 0.3359 0.6602 0.9828; 0.5047 0.9210 0.9598; 0.6630 0.9996 0.2330; 0.8373 0.2453 0.2177; 0.6643 0.1693 0.4724; 0.8328 0.4184 0.4665; 0.6699 0.9975 0.7056; 0.8314 0.2491 0.7218; 0.6624 0.1589 0.9662; 0.8349 0.4177 0.9737; 0.6679 0.5001 0.2161; 0.8315 0.7482 0.2350; 0.6596 0.6662 0.4729; 0.8389 0.9202 0.4643; 0.6591 0.4952 0.7225; 0.8325 0.7523 0.7044; 0.6711 0.6700 0.9646; 0.8271 0.9123 0.9750"}}, "run_times": ["one route's r²SCAN+rVV10 relaxations and elastic bands in our DFT code, with starts and steps from PET-MAD (96 atoms): 1,035 s on 8 vCPUs (Intel Xeon 6975P-C).", "a search for paths with PET-MAD, and its r²SCAN+rVV10 saddles in our DFT code, 2 runs (96 atoms): 1,908 to 5,533 s each on 16 vCPUs (Intel Xeon 6975P-C).", "r²SCAN+rVV10 single points in our DFT code, with a search for lower electronic states and Bader charges (96 atoms): 386 s on 8 vCPUs (AMD EPYC 9755).", "the phases, bands and saddle relaxed again in r²SCAN, in our DFT code, with steps from PET-MAD (96 atoms): 596 s on 8 vCPUs (AMD EPYC 9755).", "r²SCAN single points in our DFT code, with a search for lower electronic states (96 atoms): 124 s on 8 vCPUs (AMD EPYC 9755).", "the phases, bands and saddle relaxed again in PBEsol, in our DFT code, with steps from PET-MAD (96 atoms): 333 s on 8 vCPUs (AMD EPYC 9755).", "PBEsol single points in our DFT code, with a search for lower electronic states (96 atoms): 59 s on 8 vCPUs (AMD EPYC 9755).", "the phases, bands and saddle relaxed again in LDA, in our DFT code, with steps from PET-MAD (96 atoms): 444 s on 8 vCPUs (AMD EPYC 9755).", "LDA single points in our DFT code, with a search for lower electronic states (96 atoms): 52 s on 8 vCPUs (AMD EPYC 9755).", "HSE06 single points in our DFT code, with a search for lower electronic states (96 atoms): 36 s on one H100.", "r²SCAN+rVV10 single points in our DFT code, with a search for lower electronic states and Berry phases (96 atoms): 133 s on 8 vCPUs (AMD EPYC 9755).", "r²SCAN single points in our DFT code, with a search for lower electronic states and Berry phases (96 atoms): 153 s on 8 vCPUs (AMD EPYC 9755).", "PBEsol single points in our DFT code, with a search for lower electronic states and Berry phases (96 atoms): 98 s on 8 vCPUs (AMD EPYC 9755).", "LDA single points in our DFT code, with a search for lower electronic states and Berry phases (96 atoms): 79 s on 8 vCPUs (AMD EPYC 9755)."]}